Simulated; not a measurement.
{"formula": "LiN3", "space_group": "C2/m", "property": "point defect", "of": {"defect": "O on N's site", "site": ["N", "4i", 0.3849, 0, 0.2605]}, "method": {"name": "DD-RSH-CAM supercell at one k-point, with the atoms held where r²SCAN left them after a search in PBEsol, and corrected for its size", "program": "VASP 6.6.1, with our DFT code for the band gap and the permittivities, and pydefect 0.10.1 for the correction", "known_error": "Seventeen donors' levels were 0.19 eV from measured ones on average, but the six deeper than 0.1 eV were 0.4 off and the worst 1.7."}, "notes": ["Only the nearest neighbours are listed, so longer bonds may be left out.", "The remaining notes are on the crystal's structure and ground state.", "r²SCAN makes azides too stable beside N₂. So an azide can seem stable though the real one would release energy by giving off N₂.", "The gap in r²SCAN is typically 20 to 30% too narrow, by our tests."], "caution": "Some of these results are doubtful; see the notes after them.", "values": {"host_band_gap_eV": 7.03, "stable_charges": [1, 0, -1, -2, -3], "transition_levels": [{"charges": "+1/0", "above_valence_band_eV": 2.84, "below_conduction_band_eV": 4.19}, {"charges": "0/-1", "above_valence_band_eV": 3.47, "below_conduction_band_eV": 3.56}, {"charges": "-1/-2", "above_valence_band_eV": 5.67, "below_conduction_band_eV": 1.36}, {"charges": "-2/-3", "above_valence_band_eV": 6.99, "below_conduction_band_eV": 0.04}]}, "structure": {"cell": {"a": 5.541, "b": 3.296, "c": 4.849, "beta": 105.03}, "sites": [["Li", "2a", 0, 0, 0], ["N", "2d", 0, 0.5, 0.5], ["N", "4i", 0.3849, 0, 0.2605]], "relaxed_in": "r²SCAN", "starting_structure": "a calculated one from the Materials Project"}, "ground_state": {"method": "r²SCAN", "program": "our DFT code", "energy_above_hull_meV_per_atom": 52, "magnetic_order": "none"}, "notes_on_the_results": {"notes": ["Charges from +1 to −3 were calculated, in a supercell of 72 atoms whose images lie 9.7 Å apart. There, at one mean-value k-point, away from Γ, VASP relaxed 20 defect structures with PBEsol, and then, with r²SCAN, the best at each charge that the defect held. A relaxation stops, often at its first step in the second functional, once it is predicted to gain under 4 meV more in the first or 8 meV in the second, and that gain is counted. One that runs out of steps may have up to 50 meV left. The size correction (after Kumagai and Oba) uses a static permittivity of 6.6 to 13.4 by axis. Of two sites it is on the one that is lowest at a charge of +1, by 4.55 eV in PBEsol. Its other charges were started only there, and on another site its levels may differ.", "VASP then ran DD-RSH-CAM on five of the defect's structures and on the perfect cell, with the atoms held. Those are the states that were stable in r²SCAN or might become so, and the hybrid hasn't tested any other charge. The valence-band top is the perfect cell's highest level, moved by r²SCAN's step from its k-point to the true top, and the gap of 7.0 eV is DD-RSH-CAM's by our DFT code. DD-RSH-CAM's share of exact exchange falls from 100% at short range to 36% at long range, which is the inverse of the crystal's electronic permittivity, and is half way between at 0.3 Å.", "As the Fermi level rises through the gap, the defect's charge goes from +1 to 0, then −1, then −2, then −3. (+1/0) lies 2.84 eV above the valence-band top and 4.19 eV below the conduction-band bottom. (0/−1) lies 3.47 eV above the valence-band top and 3.56 eV below the conduction-band bottom. (−1/−2) lies 5.67 eV above the valence-band top and 1.36 eV below the conduction-band bottom. (−2/−3) lies 6.99 eV above the valence-band top and 0.04 eV below the conduction-band bottom.", "Counting from the valence-band top, the study from r²SCAN's energies, in HSE06's gap of 5.0 eV, has (+1/0) at 1.78 eV; (0/−1) at 2.30 eV; (−1/−2) at 4.63 eV. That puts (+1/0) 3.24 eV, (0/−1) 2.72 eV and (−1/−2) 0.39 eV below HSE06's conduction-band bottom.", "At a charge of +1, it has 1 N at 1.19 Å, where N had 1 N at 1.17 Å. At a charge of 0, with one unpaired electron and 56% of the atoms' spin on one N, it has 1 N at 1.32 Å, where N had 1 N at 1.17 Å. At a charge of −1, it has 4 Li at 1.83 Å, where N had 1 N at 1.17 Å (of which 1 N is now 2.24 Å away), and lies 0.9 Å off the site, and one Li atom has moved 1.3 Å towards the defect's site. At a charge of −2, with one unpaired electron and 89% of the atoms' spin on two N, it has 4 Li at 1.78 to 1.81 Å, where N had 1 N at 1.17 Å (of which 1 N is now 2.60 Å away), and lies 1.0 Å off the site, and 2 Li atoms have moved 1.1 to 1.3 Å towards the defect's site. At a charge of −3, it has 4 Li at 1.78 to 1.85 Å, where N had 1 N at 1.17 Å (of which 1 N is now 2.55 Å away), and lies 0.9 Å off the site, and one Li atom has moved 1.4 Å towards the defect's site.", "At a charge of −3, DD-RSH-CAM leaves a force of 4.3 eV/Å, net of any in the perfect cell, on an atom, so that state might gain up to some tenths of an eV by relaxing.", "That near the conduction-band bottom, and at so high a charge, (−2/−3) may not lie in the gap at all, given the error of the correction for the cell's size.", "In the study in r²SCAN, the last electron at a charge of −2 and −3 is bound hardly more deeply, if at all, than one that traps itself in the perfect crystal, which gains 1.41 eV with its self-interaction avoided. So it may belong or pass to the host, and those charges may not be stable."]}, "run_times": {"this_property": ["Our DFT code, r²SCAN DFPT permittivity and Born charges with their ground state (4 atoms, 196 k-points, further k-points of its own for the field's response): 8 s on 4 vCPUs (AMD EPYC).", "Our DFT code, RPA@r²SCAN dielectric matrix at one q-point with its ground state (4 atoms, 15 k-points, 384 empty bands, 150 eV screening cutoff): 5 s on 4 vCPUs (Intel Xeon).", "Our DFT code, DD-RSH-CAM single point (4 atoms, 147 k-points): 8 s on 16 vCPUs (Intel Xeon).", "Our DFT code, DD-RSH-CAM's screened stand-in single point with band energies (4 atoms, 147 k-points, bands at 6 k-points): 13 s on 16 vCPUs (Intel Xeon).", "Our DFT code, r²SCAN single point (4 atoms, 196 k-points): 6 s on 4 vCPUs (Intel Xeon).", "Our DFT code, HSE06 single point with band energies (4 atoms, 147 k-points, bands at 6 k-points): 8 s on 16 vCPUs (Intel Xeon).", "Our DFT code, r²SCAN single point with band energies (4 atoms, 405 k-points, bands at 4 k-points): 9 s on 4 vCPUs (Intel Xeon).", "Our DFT code, r²SCAN DFPT Γ-point phonons, permittivity and Born charges with their ground state (4 atoms, 196 k-points, further k-points of its own for the field's response): 13 s on 4 vCPUs (AMD EPYC).", "pydefect, finite-size charge corrections, 26 runs: 1 to 3 s each on 4 vCPUs, summing to 51 s.", "Its runs, timed or not, include those on the perfect crystal, and the semilocal search for the defect's structures."]}}